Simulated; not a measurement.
{"material": "amorphous SiO₂/largely crystalline HfO₂ with an oxide layer of 75% Ga and 25% C", "family": "dipole layers between amorphous silica and largely crystalline hafnia", "design": {"dopant": "C", "codopant": "Ga", "share": 75}, "added_cations_1e14_per_cm2": {"C": 1.81, "Ga": 5.44}, "method": "Learned potentials made this structure. NEP89 quenched the two films, and PET-MAD relaxed them, and then, with every mass set to 25 u, melted the middle of the stack at 5000 K, held it at 3200 K for 4.5 ps, cooled it to 1400 K in 9 ps and then to 100 K, and relaxed it. r²SCAN at 500 eV (PAW, Γ point, dipole correction) then relaxed it for up to 12 steps, towards 0.12 eV/Å. Atoms tagged 0 stayed where the potentials put them, and those tagged 2 moved as one body. The undoped stacks' and crystalline oxides' values were calculated beforehand in the DFT code, with the same PAW files. A threshold shift is the vacuum step of a blank, which is the same stack with a layer of HfO₂, less this stack's. In trials with C alone, no chain of bonds joined the silica to the hafnia in 12 of 16 cells. The shift of such a cell is that of two separate faces with the oxide between them, and not of a bonded gate stack. About half of the carbon was free CO₂.", "check_against_measurements": "This method missed its check: for six elements, differences between mean shifts were 0.32 V off, where 0.25 was allowed and predicting no change gives 0.44. That supports a large change's direction, and not its size. The other quantities are unchecked. No measured shift was compared for C. No measured shift was compared for Ga.", "limits": "There is no silicon channel, gate metal or fixed charge, and the layer was put at the interface by hand. The potentials have no explicit long-range electrostatics. PET-MAD's energies favour large dipoles more than r²SCAN's do, so it probably exaggerates differences between layers. The slab's free faces can set its gap. The melt's height is fixed by an assumed volume for each oxide, which the added thickness mostly repeats.", "note": "This is one small glass. Its step scatters from glass to glass by 0.6 to 1.2 V, depending on the layer, so only the mean of many is a prediction. A state's shares are as the DFT code divides it among the atoms, and another division would give other shares.", "zero_of_the_shifts": "The blank only adds HfO₂ to HfO₂, which should shift nothing, yet its vacuum step lies 0.26 ± 0.05 V from that of the stack with no layer, for an unknown cause. So the zero of these shifts is unsure by about that much, and those from the blank were mostly more negative than the measured ones.", "threshold_shift_of_all_cells_V": {"mean": 0.051, "standard_error": 0.082, "cells": 126, "mean_from_the_stack_with_no_layer": 0.314}, "r2SCAN": {"vacuum_step_hafnia_less_silica_eV": -1.691, "slab_gap_eV": 3.966, "highest_filled_state_shares": {"Si": 0.02, "O": 0.94, "Hf": 0.01, "Ga": 0.02, "C": 0.0}, "lowest_empty_state_shares": {"Si": 0.01, "O": 0.46, "Hf": 0.29, "Ga": 0.24, "C": 0.0}, "threshold_shift_V": 0.163, "largest_force_left_eV_per_angstrom": 0.116, "dopants": {"C": {"effective_coordination_number": 2.49, "oxygen_bond_angstrom": 1.223, "share_of_its_oxygens_on_Si": 0.0, "share_of_its_oxygens_on_Hf": 0.6}, "Ga": {"effective_coordination_number": 3.87, "oxygen_bond_angstrom": 1.856, "share_of_its_oxygens_on_Si": 0.43, "share_of_its_oxygens_on_Hf": 0.57}}, "Si_O_Si_bridges": 42, "oxygens_on_one_Si": 12, "O_O_bonds": 0}, "structure_from_the_learned_potentials": {"cell_angstrom": [10.5, 10.5, 29.0], "elements": "Si O O O O O O O O O Si O Si O O Si Si Si O O O O Si O O O O O Si O O Si O O O Si Si O O O O O O O O Si O Si O O Si Si Si O Si Si Si Si O O Si O O Si O O O Si O O Si O O O Hf Hf Hf O O Hf Hf O O O O Hf O O O Hf O O Hf O O O Hf O O Hf Hf Hf O Hf O O O O Hf O Hf O O O Hf Hf O O O O Hf O Hf O Hf O O O O Hf O O O O O O O Hf O O O O Hf Hf Ga Ga C O O O Ga O O Ga O O Ga Ga O O O O O C O", "tags": "101111111000101100001001001001001111110001001000101111111000110011000111211211111111222211121212121221211221222221112122212122121222112111211222111111111111111111111", "positions_angstrom": [[6.787, 4.23, 11.424], [1.604, 3.578, 8.649], [8.934, 1.574, 9.764], [1.207, 2.193, 10.958], [7.362, 5.66, 12.009], [8.102, 9.605, 9.73], [7.263, 0.594, 11.679], [6.191, 4.573, 9.934], [5.549, 9.455, 10.597], [5.848, 6.997, 9.011], [1.526, 3.075, 7.116], [8.261, 9.441, 5.384], [8.453, 1.671, 11.324], [1.726, 1.472, 7.05], [9.825, 6.813, 11.852], [0.695, 6.475, 11.038], [8.939, 3.014, 6.03], [4.393, 4.19, 7.058], [9.164, 0.213, 7.507], [5.529, 4.785, 5.999], [4.147, 1.196, 10.478], [5.599, 0.946, 6.213], [9.341, 0.075, 5.89], [4.992, 9.892, 16.224], [7.541, 5.536, 7.569], [2.897, 3.779, 6.452], [3.935, 7.976, 17.111], [0.413, 10.182, 5.628], [8.28, 0.438, 8.828], [1.956, 6.372, 12.065], [4.138, 5.215, 8.29], [7.196, 8.347, 6.016], [0.581, 4.925, 10.497], [7.574, 8.295, 11.858], [0.624, 10.209, 10.419], [0.683, 0.784, 11.67], [1.489, 9.139, 9.526], [5.598, 3.514, 12.202], [1.435, 9.415, 7.868], [3.192, 10.084, 5.98], [8.231, 4.339, 5.327], [9.703, 1.213, 12.22], [5.116, 2.912, 7.753], [6.744, 0.899, 8.543], [8.348, 6.745, 9.787], [7.1, 5.345, 6.009], [7.702, 2.66, 7.054], [7.386, 6.855, 8.512], [3.003, 9.288, 10.072], [7.171, 6.848, 5.329], [1.539, 3.624, 10.288], [5.069, 5.69, 9.527], [3.456, 2.162, 15.064], [8.049, 3.214, 11.5], [4.322, 10.207, 9.842], [8.264, 6.885, 11.41], [7.093, 9.601, 11.014], [1.708, 10.411, 6.612], [7.702, 8.119, 7.546], [9.097, 1.572, 5.239], [4.163, 8.591, 15.582], [4.043, 5.402, 13.37], [4.488, 10.1, 8.209], [6.295, 1.896, 7.351], [0.968, 7.616, 9.888], [1.412, 0.212, 12.97], [5.653, 8.899, 6.034], [4.717, 10.113, 6.6], [10.487, 3.394, 6.541], [2.931, 3.968, 11.251], [3.32, 5.5, 11.967], [4.224, 6.157, 10.803], [4.666, 6.004, 23.761], [6.337, 2.447, 20.067], [2.437, 4.868, 16.563], [6.105, 9.507, 22.234], [7.42, 4.378, 19.591], [1.148, 0.829, 18.35], [0.86, 5.981, 16.081], [5.011, 9.408, 18.317], [2.181, 7.542, 19.645], [4.367, 5.566, 16.33], [5.845, 4.321, 18.337], [3.059, 5.806, 18.646], [2.225, 6.006, 23.71], [0.855, 2.506, 22.229], [9.917, 9.506, 23.761], [4.99, 0.757, 21.943], [3.949, 1.787, 13.579], [7.691, 0.778, 19.53], [9.081, 0.67, 17.879], [10.239, 7.756, 21.946], [0.023, 9.598, 18.401], [4.991, 7.755, 21.948], [1.346, 9.46, 20.058], [10.241, 4.257, 21.945], [10.399, 2.393, 18.258], [2.225, 2.506, 23.702], [1.158, 5.907, 20.226], [8.771, 4.254, 23.338], [6.108, 2.506, 22.239], [4.963, 6.32, 18.176], [9.917, 6.005, 23.761], [7.743, 7.821, 19.544], [4.134, 7.981, 19.492], [4.99, 4.254, 21.947], [2.266, 0.753, 21.747], [8.727, 2.767, 19.302], [0.856, 6.007, 22.235], [2.225, 9.509, 23.708], [3.518, 4.253, 23.335], [7.476, 2.508, 23.717], [7.518, 4.251, 21.754], [10.126, 2.484, 15.958], [2.192, 4.132, 19.613], [9.807, 6.508, 17.135], [7.518, 0.761, 21.754], [0.904, 2.553, 20.093], [7.517, 7.755, 21.753], [4.666, 9.505, 23.758], [3.519, 0.754, 23.333], [3.858, 0.45, 18.829], [6.105, 6.004, 22.237], [3.536, 2.601, 20.103], [3.52, 7.754, 23.336], [7.475, 9.509, 23.708], [6.401, 9.588, 19.982], [2.268, 4.257, 21.748], [8.943, 8.459, 17.428], [8.77, 7.755, 23.337], [9.919, 2.504, 23.758], [10.239, 0.755, 21.943], [7.646, 0.393, 15.269], [6.837, 5.14, 15.06], [4.666, 2.503, 23.761], [2.684, 3.601, 15.127], [0.158, 9.858, 15.983], [4.783, 2.412, 18.5], [7.476, 6.007, 23.71], [8.689, 6.037, 18.982], [2.786, 8.873, 14.855], [2.268, 7.755, 21.752], [0.855, 9.506, 22.233], [8.771, 0.755, 23.337], [6.099, 0.843, 16.014], [8.862, 10.004, 16.198], [7.879, 5.564, 15.667], [0.763, 4.181, 17.993], [0.764, 7.716, 18.197], [6.413, 7.781, 18.04], [2.38, 0.944, 19.836], [6.31, 0.836, 17.978], [2.418, 1.098, 15.649], [5.166, 5.956, 14.664], [6.324, 6.123, 20.093], [5.23, 7.752, 14.728], [4.26, 2.336, 11.891], [1.594, 10.248, 14.757], [10.058, 3.738, 14.015], [8.499, 4.814, 16.538], [8.408, 6.72, 15.504], [4.83, 2.176, 16.117], [3.151, 3.404, 17.852], [10.092, 3.131, 14.982], [8.976, 9.509, 19.808]]}, "structure_after_r2SCAN": {"cell_angstrom": [10.5, 10.5, 29.0], "elements": "Si O O O O O O O O O Si O Si O O Si Si Si O O O O Si O O O O O Si O O Si O O O Si Si O O O O O O O O Si O Si O O Si Si Si O Si Si Si Si O O Si O O Si O O O Si O O Si O O O Hf Hf Hf O O Hf Hf O O O O Hf O O O Hf O O Hf O O O Hf O O Hf Hf Hf O Hf O O O O Hf O Hf O O O Hf Hf O O O O Hf O Hf O Hf O O O O Hf O O O O O O O Hf O O O O Hf Hf Ga Ga C O O O Ga O O Ga O O Ga Ga O O O O O C O", "tags": "101111111000101100001001001001001111110001001000101111111000110011000111211211111111222211121212121221211221222221112122212122121222112111211222111111111111111111111", "positions_angstrom": [[6.738, 4.262, 11.424], [1.604, 3.578, 8.649], [8.89, 1.608, 9.752], [1.069, 2.292, 10.904], [7.276, 5.704, 12.017], [8.073, 9.618, 9.743], [7.181, 0.64, 11.634], [6.142, 4.588, 9.938], [5.477, 9.487, 10.603], [5.848, 6.997, 9.011], [1.526, 3.075, 7.116], [8.261, 9.441, 5.384], [8.375, 1.708, 11.299], [1.726, 1.472, 7.05], [9.754, 6.857, 11.875], [0.593, 6.534, 11.008], [8.939, 3.014, 6.03], [4.393, 4.19, 7.058], [9.164, 0.213, 7.507], [5.529, 4.785, 5.999], [4.106, 1.27, 10.327], [5.599, 0.946, 6.213], [9.341, 0.075, 5.89], [4.902, 10.057, 15.666], [7.541, 5.536, 7.569], [2.897, 3.779, 6.452], [3.821, 8.168, 16.604], [0.413, 10.182, 5.628], [8.28, 0.438, 8.828], [1.863, 6.41, 12.008], [4.138, 5.215, 8.29], [7.196, 8.347, 6.016], [0.485, 4.999, 10.423], [7.506, 8.334, 11.857], [0.505, 10.301, 10.259], [0.576, 0.852, 11.518], [1.432, 9.185, 9.504], [5.55, 3.53, 12.19], [1.435, 9.415, 7.868], [3.192, 10.084, 5.98], [8.231, 4.339, 5.327], [9.627, 1.231, 12.186], [5.116, 2.912, 7.753], [6.744, 0.899, 8.543], [8.323, 6.749, 9.805], [7.1, 5.345, 6.009], [7.702, 2.66, 7.054], [7.386, 6.855, 8.512], [2.926, 9.361, 10.087], [7.171, 6.848, 5.329], [1.444, 3.698, 10.246], [5.042, 5.716, 9.515], [3.254, 2.211, 14.749], [8.003, 3.256, 11.487], [4.267, 10.237, 9.818], [8.197, 6.925, 11.422], [7.024, 9.633, 10.997], [1.708, 10.411, 6.612], [7.702, 8.119, 7.546], [9.097, 1.572, 5.239], [4.12, 8.712, 15.065], [3.922, 5.38, 13.253], [4.488, 10.1, 8.209], [6.295, 1.896, 7.351], [0.879, 7.684, 9.884], [1.399, 0.258, 12.722], [5.653, 8.899, 6.034], [4.717, 10.113, 6.6], [10.487, 3.394, 6.541], [2.854, 4.027, 11.15], [3.216, 5.55, 11.859], [4.154, 6.225, 10.742], [4.462, 6.254, 23.197], [6.136, 2.67, 19.524], [2.316, 5.049, 15.977], [5.901, 9.757, 21.67], [7.249, 4.611, 19.038], [0.924, 1.107, 17.857], [0.746, 6.191, 15.514], [4.846, 9.645, 17.785], [2.012, 7.782, 19.105], [4.231, 5.735, 15.908], [5.666, 4.535, 17.822], [2.886, 6.045, 18.156], [2.021, 6.256, 23.146], [0.651, 2.756, 21.665], [9.713, 9.756, 23.197], [4.786, 1.007, 21.379], [3.828, 1.744, 13.326], [7.516, 1.014, 18.985], [8.898, 0.9, 17.317], [10.035, 8.007, 21.382], [-0.143, 9.833, 17.856], [4.788, 8.005, 21.384], [1.161, 9.694, 19.503], [10.037, 4.507, 21.381], [10.172, 2.665, 17.686], [2.021, 2.757, 23.138], [0.932, 6.161, 19.661], [8.567, 4.505, 22.774], [5.904, 2.756, 21.675], [4.792, 6.557, 17.728], [9.713, 6.256, 23.197], [7.594, 8.07, 18.971], [3.951, 8.245, 18.972], [4.787, 4.505, 21.383], [2.062, 1.004, 21.183], [8.526, 2.978, 18.772], [0.652, 6.257, 21.671], [2.021, 9.76, 23.144], [3.315, 4.504, 22.771], [7.272, 2.759, 23.153], [7.315, 4.502, 21.19], [10.12, 2.584, 15.354], [1.97, 4.391, 19.062], [9.778, 6.613, 16.703], [7.314, 1.012, 21.19], [0.66, 2.852, 19.531], [7.314, 8.006, 21.189], [4.462, 9.755, 23.194], [3.315, 1.004, 22.768], [3.676, 0.673, 18.3], [5.901, 6.255, 21.673], [3.318, 2.836, 19.57], [3.316, 8.004, 22.772], [7.271, 9.76, 23.144], [6.222, 9.823, 19.435], [2.065, 4.508, 21.184], [8.761, 8.613, 16.956], [8.566, 8.006, 22.773], [9.715, 2.755, 23.194], [10.035, 1.006, 21.379], [7.5, 0.58, 14.758], [6.732, 5.078, 14.824], [4.462, 2.754, 23.197], [2.404, 3.608, 14.679], [0.004, 9.974, 15.586], [4.599, 2.649, 17.98], [7.272, 6.257, 23.146], [8.518, 6.25, 18.511], [2.736, 8.934, 14.337], [2.064, 8.006, 21.188], [0.652, 9.756, 21.669], [8.567, 1.006, 22.773], [5.952, 1.054, 15.495], [8.683, 10.16, 15.703], [7.807, 5.512, 15.365], [0.536, 4.492, 17.433], [0.631, 7.954, 17.638], [6.239, 8.016, 17.514], [2.201, 1.21, 19.276], [6.144, 1.054, 17.448], [2.311, 1.11, 15.406], [5.192, 6.045, 14.332], [6.119, 6.353, 19.54], [5.22, 7.839, 14.281], [4.208, 2.41, 11.715], [1.512, 10.275, 14.465], [10.026, 3.99, 13.51], [8.459, 4.782, 16.224], [8.3, 6.673, 15.15], [4.644, 2.359, 15.738], [2.93, 3.633, 17.335], [10.083, 3.304, 14.425], [8.799, 9.767, 19.271]]}, "run_times": ["melt and quench of 2 cells with the learned potential PET-MAD, 64 runs (165 atoms): 2,053 to 5,381 s each on 4 vCPUs (AMD EPYC, Intel Xeon).", "r²SCAN relaxation, 126 runs (165 atoms): 139 to 1,157 s each on 16 vCPUs (AMD EPYC, Intel Xeon).", "HSE06 single point, 4 runs (165 atoms): 400 to 751 s each on 16 vCPUs (AMD EPYC, Intel Xeon)."]}